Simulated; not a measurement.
{"formula": "Cs2La2PaS6", "space_group": "C2/m", "property": "band gap", "method": {"name": "HSE06, without phonons or spin–orbit coupling", "program": "dft", "known_error": "We have no test on such magnets, and in our tests on four magnetic dioxides of actinides HSE06 missed the measured gap by 0.3 eV on average."}, "notes": ["Spin–orbit coupling, which is left out, splits a partly filled f shell, and may change this gap markedly.", "Coordinates of k are in the reciprocal axes of the conventional cell.", "The remaining notes are on the crystal's structure and ground state.", "Few compounds of Pa have been made, so a missing competing phase is likelier than usual.", "A partly filled 5f shell has several states in r²SCAN, and a calculation can end in one that is up to 0.1 eV per atom above the lowest, with another gap and another ranking of the magnetic orders.", "r²SCAN puts the filled 5f levels of protactinium too high and the empty ones too low, so the real gap may be much wider than r²SCAN's.", "r²SCAN+rVV10 can choose the wrong magnetic order, or give one to a crystal that really has none."], "caution": "The crystal's structure or ground state is in some doubt; see the notes after the results.", "values": {"band_gap_eV": 1.99, "gap_type": "direct", "valence_top_at": "zone-boundary point k = (0, 1, 0)", "conduction_bottom_at": "zone-boundary point k = (0, 1, 0)", "least_direct_gap_eV": 1.99, "band_gap_with_spin_orbit_eV": null}, "structure": {"cell": {"a": 7.332, "b": 12.612, "c": 8.496, "beta": 106.94}, "sites": [["Cs", "4g", 0, 0.1702, 0], ["La", "4h", 0, 0.3343, 0.5], ["Pa", "2c", 0, 0, 0.5], ["S", "4i", 0.2532, 0, 0.3178], ["S", "8j", 0.2196, 0.16, 0.6816]], "relaxed_in": "r²SCAN+rVV10", "starting_structure": "a calculated one from the Alexandria database"}, "ground_state": {"method": "r²SCAN+rVV10", "program": "dft", "energy_above_hull_meV_per_atom": 32, "band_gap_eV": 0.71, "band_gap_with_spin_orbit_eV": 0.59, "magnetic_order": "ferromagnetic", "kind_of_order_is_decided_in_this_method": false}, "notes_on_the_results": {"notes": ["Both edges belong to the majority spin.", "The valence bands are as high at Γ, to within 0.01 eV.", "HSE06 with spin–orbit coupling isn't set up here for magnets. The change that the coupling makes in r²SCAN+rVV10 would leave a gap of 1.86 eV, but what it does to this partly filled shell there needn't hold in HSE06.", "The remaining notes are on the crystal's structure and ground state.", "The ground state's moments on protactinium are the spins alone, without the orbital moments that spin–orbit coupling brings. The real moments on protactinium, and their order, may be quite different, or they may vanish.", "The magnetic order is undecided, since the lowest states are too close to rank with confidence."]}, "run_times": {"this_property": ["HSE06 single point with band energies, 2 runs (11 atoms, 3×3×3 k-mesh, bands at 7 k-points, spin-polarised): 3.4 to 8.7 min each on 16 vCPUs.", "PBEsol+U single point, 2 runs (11 atoms, 8 k-points, spin-polarised): 16 s to 3.6 min each on 4 vCPUs (Intel Xeon).", "PBEsol+U search for the lowest filling of the orbitals (11 atoms, 8 k-points, spin-polarised, light settings): 46 s on 4 vCPUs (AMD EPYC).", "Together these used 3.5 vCPU-hours."]}}